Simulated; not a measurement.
{"formula": "CH3LaO7S", "space_group": "P4_3", "property": "piezoelectric response", "method": {"name": "r²SCAN+rVV10, from the Berry phases and stresses of strained cells, the Born charges and the vibrations at Γ, at 0 K, with the response to a field in r²SCAN", "program": "dft", "known_error": "In our tests of r²SCAN on three crystals like wurtzite, d₃₃ was 2 to 20% from the measured one, and a soft crystal's coefficients, or those whose electrons' and atoms' parts largely cancel, can be much further off."}, "notes": ["The H nuclei's zero-point motion is left out, and can change the response greatly where a hydrogen bond is short or a group of atoms turns easily.", "The coefficients are the independent ones of one domain, in Voigt's notation, with x along a and y in the plane of a and b. e is for a held strain, and d for a free crystal. Both change sign in the inverted crystal.", "The remaining notes are on the crystal's structure and ground state.", "The gap in r²SCAN+rVV10 is typically 20 to 30% too narrow, by our tests."], "caution": "Some of these results are doubtful; see the notes after them.", "structure": {"cell": {"a": 6.938, "c": 11.735}, "sites": [["La", "4a", 0.104, 0.3474, 0], ["H", "4a", -0.0042, 0.8268, 0.9583], ["H", "4a", 0.1768, 0.589, 0.7733], ["H", "4a", 0.3738, 0.5299, 0.8225], ["C", "4a", 0.0829, 0.8363, 0.0361], ["S", "4a", 0.2605, 0.3828, 0.3101], ["O", "4a", 0.0011, 0.8656, 0.3211], ["O", "4a", 0.1348, 0.4685, 0.3971], ["O", "4a", 0.1445, 0.3124, 0.2129], ["O", "4a", 0.1275, 0.6854, 0.0888], ["O", "4a", 0.2161, 0.6369, 0.6096], ["O", "4a", 0.24, 0.5548, 0.8443], ["O", "4a", 0.399, 0.5326, 0.2713]], "relaxed_in": "r²SCAN+rVV10", "starting_structure": "a measured one from the Crystallography Open Database"}, "values": {"largest_longitudinal_e_C_per_m2": 0.42, "largest_longitudinal_d_pC_per_N": 4.7, "largest_shear_d_pC_per_N": null, "size_of_hydrostatic_d_pC_per_N": 3.9, "largest_longitudinal_g_mV_m_per_N": 68.6, "largest_thickness_coupling_k2_percent": 2.7, "largest_shear_thickness_coupling_k2_percent": null, "largest_clamped_film_e31f_C_per_m2": 0.27, "largest_harvesting_figure_GPa": 0.93, "e_C_per_m2": {"e14": 0.21, "e15": 0.2, "e31": 0.11, "e33": 0.42}, "d_pC_per_N": null, "elastic_constants_GPa": {"C11": 79.2, "C12": 22.7, "C13": 30.8, "C33": 96.6, "C44": 23.9, "C66": 7.2, "C16": 1.6}}, "ground_state": {"method": "r²SCAN+rVV10", "program": "dft", "energy_above_hull_meV_per_atom": 29, "magnetic_order": "none"}, "notes_on_the_results": {"notes": ["Strain coefficients, for a free crystal, as calculated but too unsure to count: d₁₄ = 8.9, d₁₅ = 8.4, d₃₁ = −0.3 and d₃₃ = 4.5 pC/N.", "The longitudinal e is largest in size along c, at +0.42 C/m². Of that, +0.02 comes from the electrons with the atoms held, and +0.40 from the atoms' shifts.", "A plate's most nearly longitudinal thickness vibration has a coupling k² of up to 2.7%, with the plate's normal along c. Along it, the static permittivity with the cell held is 7.2, and the stiffness against stretching is 97 GPa. A shear thickness vibration's k² is too unsure to count as a result, since a small error in the forces would change it by more than a quarter.", "In a film that its substrate holds in the plane, the transverse coefficient e₃₁,f, which is the charge on its faces for a stretch in the plane, is up to 0.27 C/m² in size, with the film's normal along (x, y, z) = (0.86, 0.40, 0.32). With that normal, e₃₁,f is −0.27 C/m² for a stretch along (x, y, z) = (−0.08, 0.72, −0.69), against +0.10 for one across that. Of the −0.27, +0.06 comes from the electrons with the atoms held, and −0.33 from the atoms' shifts, to which the vibration at 58 cm⁻¹ (51% O and 39% La, by kinetic energy) gives −0.29. The harvesting figure e₃₁,f²/ε is up to 0.93 GPa, with the normal along (x, y, z) = (0.85, 0.41, 0.34), where the film's relative permittivity is 9.0.", "The strain coefficients d are too unsure to count one by one, since together they would change by more than a quarter with C₁₁, C₂₂, … C₆₆ each 1 GPa stiffer and the vibrations stiffer by their likely error. Most of that change comes from the vibrations, the lowest of which is at 43 cm⁻¹. So stiffened, the largest shear coefficient would be 6.4 pC/N. The largest longitudinal d is less sensitive, and is 4.7 pC/N in size, with the field along any direction 30° from c. A plate's largest voltage coefficient g is less sensitive, and is 68.6 mV m/N in size, with the field along c. The hydrostatic coefficient, which is the polarisation that an equal pressure on all sides gives, is less sensitive, and is 3.9 pC/N in size. For a field along the polar axis, in whichever sense gives the larger result, the least of the three principal strain coefficients is −0.3 pC/N. That is no further from zero than its error of 0.8 pC/N, so its sign isn't settled.", "Those oversensitive figures came out as follows: the shear k² 2.1% and the largest shear coefficient 8.9 pC/N."]}, "run_times": {"this_property": ["r²SCAN+rVV10 finite-difference Γ-point phonons with their ground state (52 atoms, 16 k-points): 13 min on 16 vCPUs (Intel Xeon).", "r²SCAN DFPT permittivity and Born charges with their ground state (52 atoms, 16 k-points, further k-points of its own for the field's response): 30 s on 16 vCPUs (Intel Xeon).", "r²SCAN+rVV10 single point with Berry-phase polarisation, 5 runs (52 atoms, 48 k-points): 18 to 42 s each on 16 vCPUs (Intel Xeon), summing to 2.7 min.", "Together these used 4.4 vCPU-hours."]}}